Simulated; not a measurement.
{"property": "binding energies and charge levels of a defect pair", "host": "SiGe, ordered as zinc blende (the real alloy is random)", "formula": "SiGe", "space_group": "F-43m", "defect": "a vacancy of Si next to an interstitial O", "symbol": "v_Si–O_i", "method": "The defects' values and the gaps are calculated by DFT, and not measured. The main ones are the hybrid HSE06's, with r²SCAN's beside them where those were obtained. The program is the DFT code (and for some runs version 0.2.0), a plane-wave PAW code, at 420 eV, with one mean-value k-point in each supercell. In every functional the cell is held at r²SCAN's lattice, and the host's sites and the distances between them are r²SCAN's. At each charge r²SCAN relaxed many starts in the small cell (sites, bonds made or broken, spins and random moves), and the best of those in the main cell. HSE06 then relaxed the best few at the charges that might be stable, with further starts where a carrier might settle on one atom. In the main cell the lowest states' energies add r²SCAN's change from that k-point to a 2×2×2 mesh. Charged cells have Kumagai and Oba's correction (Phys. Rev. B 89, 195205), by our own code, with the static permittivity. Band edges are the perfect crystal's in the same functional, a hybrid's from a coarse mesh plus r²SCAN's change to a fine one, and they aren't shifted to the measured gap. As a check of the size, r²SCAN's lowest structures were relaxed again in the large cell. There is no spin–orbit coupling, dispersion term or vibrational energy. Each run's spin is collinear and fixed. Open shells with no net spin were tried only on dangling bonds in a covalent crystal, or where some moments had turned over by themselves. Holes on separate anions were mostly tried only with parallel spins, so their net spin is undecided.", "known_error": "Against 60 measured levels of pairs, most of them in Si and none a deep one in an oxide, this method's HSE06 missed by 0.09 eV on average and by at most 0.42, so close levels or spins may be in the wrong order, and 14 of the 60 came out metastable or at or beyond a band's edge. Against 18 measured binding energies HSE06 missed by 0.21 eV on average and by at most 0.74, nearly always binding too strongly. Other functionals' values weren't checked against measurements. Levels in wide-gap oxides and nitrides are probably less sure, since they move with the share of exact exchange. The large cell moved about 95% of r²SCAN's levels and bindings by 0.09 eV or less, though it tends to move a layered host's further. Searching 61 defects again, with three times the random moves, found a lower state in HSE06 for 5 of them, by 0.2 to 0.5 eV, and at 7 of 183 stable charges.", "definitions": "The two parts are nearest neighbours of their kinds of site, and an interstitial lies beside its partner or on an atom beside it. A binding energy is the separate parts' energy less the pair's, so it's positive where they attract. At a fixed charge the parts share it in the cheapest way that their counted states allow, which may leave a hole (h⁺) or an electron (e⁻) to the crystal. At a given Fermi level each has its own stable charge, and electrons come and go at that level. A neutral defect is the lowest of its neutral state and its charged ones with their carriers given to the crystal, at the band's edge or self-trapped. Each charge has the lowest sites, shape and spin that were found for it, so a level may join states on unlike sites. Levels are thermodynamic. Stable charges, structures and unlabelled values are HSE06's. A level at or just beyond an edge is of a localised state, and may lie inside the real gap, above all where HSE06's is too narrow. Another functional's values are for the same charges, from its own valence band, and may lie outside its own gap. They're left out where no such state was obtained in it, or its lowest isn't counted. A state isn't counted if a carrier has over 30% of its weight spread on the far half of the atoms, so shallow, hydrogen-like levels are missing, and such a donor or acceptor shows as charged across the gap. Nor is one in which the host breaks down at an extreme charge, by joining its anions with more holes than the parts bring or by further atoms leaving their sites, though most that have a milder charge's shape do count, as do most pairs with v_O at +2. Such states weren't searched in full. A state's energy is its cell's less the perfect cell's, with its electrons exchanged at the valence band's top and no reservoir for its atoms. Its nearest atoms are in Å from its middle. An atom's moment is the spin in its share of the cell, which can be a neighbour's dangling bond's. A small v is a vacancy.", "notes_with_values_in_HSE06_unless_they_name_another_method": ["Some of these results are doubtful; see the notes after them."], "band_gap_eV": {"HSE06": 1.1, "r2SCAN": 0.77}, "binding_energies": {"at_fixed_charge": [{"reaction": "v_Si(0) + O_i(0) → v_Si–O_i(0)", "binding_eV": {"HSE06": 1.2, "r2SCAN": 1.12, "r2SCAN_in_the_large_cell": 1.13}}, {"reaction": "v_Si(-1) + O_i(0) → v_Si–O_i(-1)", "binding_eV": {"HSE06": 1.06, "r2SCAN": 1.01, "r2SCAN_in_the_large_cell": 1.0}}, {"reaction": "v_Si(-2) + O_i(0) → v_Si–O_i(-2)", "binding_eV": {"HSE06": 1.06, "r2SCAN": 0.97, "r2SCAN_in_the_large_cell": 0.95}}], "by_fermi_level_in_HSE06": [{"fermi_level": "the valence band's top", "reaction": "v_Si(+1) + O_i(0) + e⁻ → v_Si–O_i(0)", "binding_eV": {"HSE06": 1.07}}, {"fermi_level": "mid-gap", "reaction": "v_Si(-1) + O_i(0) → v_Si–O_i(-1)", "binding_eV": {"HSE06": 1.06}}, {"fermi_level": "the conduction band's bottom", "reaction": "v_Si(-3) + O_i(0) → v_Si–O_i(-2) + e⁻", "binding_eV": {"HSE06": 1.01}}], "between_neutral_defects_in_HSE06": {"binding_eV": {"HSE06": 1.2}, "with_their_carriers_in_the_crystal": []}}, "stable_charges_in_HSE06": [0, -1, -2], "charge_transition_levels": [{"transition": "(0/-1)", "above_valence_band_eV": {"HSE06": 0.51, "r2SCAN": 0.33, "r2SCAN_in_the_large_cell": 0.36}, "below_conduction_band_in_HSE06_eV": 0.59}, {"transition": "(-1/-2)", "above_valence_band_eV": {"HSE06": 0.86, "r2SCAN": 0.69, "r2SCAN_in_the_large_cell": 0.68}, "below_conduction_band_in_HSE06_eV": 0.24}], "levels_at_or_just_beyond_an_edge_in_HSE06": [{"transition": "(+1/0)", "above_valence_band_eV": {"HSE06": -0.09}, "below_conduction_band_in_HSE06_eV": 1.18}], "parts_alone": {"v_Si": {"stable_charges_in_HSE06": [1, 0, -1, -2, -3], "charge_transition_levels": [{"transition": "(+1/0)", "above_valence_band_eV": {"HSE06": 0.14, "r2SCAN": 0.04, "r2SCAN_in_the_large_cell": 0.07}, "below_conduction_band_in_HSE06_eV": 0.96}, {"transition": "(0/-1)", "above_valence_band_eV": {"HSE06": 0.37, "r2SCAN": 0.22, "r2SCAN_in_the_large_cell": 0.24}, "below_conduction_band_in_HSE06_eV": 0.73}, {"transition": "(-1/-2)", "above_valence_band_eV": {"HSE06": 0.86, "r2SCAN": 0.65, "r2SCAN_in_the_large_cell": 0.63}, "below_conduction_band_in_HSE06_eV": 0.24}, {"transition": "(-2/-3)", "above_valence_band_eV": {"HSE06": 1.04, "r2SCAN": 0.86, "r2SCAN_in_the_large_cell": 0.86}, "below_conduction_band_in_HSE06_eV": 0.06}], "levels_at_or_just_beyond_an_edge_in_HSE06": [{"transition": "(+2/+1)", "above_valence_band_eV": {"HSE06": -0.06, "r2SCAN": -0.26, "r2SCAN_in_the_large_cell": -0.21}, "below_conduction_band_in_HSE06_eV": 1.16}]}, "O_i": {"stable_charges_in_HSE06": [0], "charge_transition_levels": []}}, "states": [{"method": "HSE06, with r²SCAN's change to the finer mesh in its energy", "charge": 2, "stable_for_fermi_levels_eV": null, "net_spin_μB": 0, "structure": "One O lies 0.54 Å from a 4-fold site of Si, with 3 Ge at 2.05 Å.", "energy_eV": {"HSE06": 72.421}, "of_which_Kumagai_Oba_correction_eV": 0.277}, {"method": "HSE06, with r²SCAN's change to the finer mesh in its energy", "charge": 1, "stable_for_fermi_levels_eV": null, "net_spin_μB": 1, "structure": "One O lies 0.61 Å from a 4-fold site of Si, with 3 Ge at 2.03 to 2.05 Å. Its largest moments, in μB, are 0.47 on Ge.", "energy_eV": {"HSE06": 72.176}, "of_which_Kumagai_Oba_correction_eV": 0.058}, {"method": "HSE06, with r²SCAN's change to the finer mesh in its energy", "charge": 0, "stable_for_fermi_levels_eV": [0.0, 0.51], "net_spin_μB": 0, "structure": "One O lies between the sites, with 1 Si at 1.63 Å and 1 Ge at 1.81 Å. A 4-fold site of Si is empty, 2.26 Å from the O. Of the host's other atoms, these have drawn together: Ge–Ge from 3.92 to 2.73 Å. Of the host's other atoms, these have drawn apart: Ge–Si from 2.40 to 3.27 Å.", "energy_eV": {"HSE06": 72.087}, "of_which_Kumagai_Oba_correction_eV": 0, "nearest_atoms": ["O 0.13 -0.79 0.79", "Si -0.31 -1.91 1.91", "Ge 1.57 -0.02 0.02", "Ge -1.55 1.96 0.38", "Ge -1.55 -0.38 -1.96", "Ge 1.38 1.91 -1.91", "Ge -1.59 -0.59 3.41", "Ge -1.59 -3.41 0.59", "Si 2.73 0.90 1.92", "Si 2.73 -1.92 -0.90"], "next_state_found": {"method": "HSE06, with r²SCAN's change to the finer mesh in its energy", "higher_by_eV": {"HSE06": 0.2}, "net_spin_μB": 0, "structure": "One O lies 0.79 Å from a 4-fold site of Si, with 3 Ge at 2.01 to 2.03 Å."}}, {"method": "HSE06, with r²SCAN's change to the finer mesh in its energy", "charge": -1, "stable_for_fermi_levels_eV": [0.51, 0.86], "net_spin_μB": 1, "structure": "One O lies between the sites, with 1 Si at 1.63 Å and 1 Ge at 1.81 Å. A 4-fold site of Si is empty, 2.28 Å from the O. Of the host's other atoms, these have drawn together: Ge–Ge from 3.92 to 2.71 Å. Of the host's other atoms, these have drawn apart: Ge–Si from 2.40 to 3.27 Å. Its largest moments, in μB, are 0.23 on Ge and 0.23 on Ge.", "energy_eV": {"HSE06": 72.593}, "of_which_Kumagai_Oba_correction_eV": 0.124, "nearest_atoms": ["O 0.14 -0.80 0.80", "Si -0.32 -1.90 1.91", "Ge 1.55 -0.01 0.01", "Ge 1.34 1.90 -1.90", "Ge -1.44 -0.41 -2.01", "Ge -1.44 2.01 0.41", "Ge -1.61 -3.39 0.57", "Ge -1.61 -0.57 3.40", "Si 2.70 0.92 1.92", "Si 2.71 -1.92 -0.92"], "next_state_found": {"method": "HSE06", "higher_by_eV": {"HSE06": 0.43}, "net_spin_μB": 1, "structure": "One O lies 0.99 Å from a 4-fold site of Si, with 2 Ge at 1.83 Å. Its largest moments, in μB, are 0.35 on Ge and 0.12 on Ge."}}, {"method": "HSE06, with r²SCAN's change to the finer mesh in its energy", "charge": -2, "stable_for_fermi_levels_eV": [0.86, 1.1], "net_spin_μB": 0, "structure": "One O lies between the sites, with 1 Si at 1.62 Å and 1 Ge at 1.80 Å. A 4-fold site of Si is empty, 2.31 Å from the O. Of the host's other atoms, these have drawn together: Ge–Ge from 3.92 to 2.69 Å. Of the host's other atoms, these have drawn apart: Ge–Si from 2.40 to 3.28 Å.", "energy_eV": {"HSE06": 73.453}, "of_which_Kumagai_Oba_correction_eV": 0.415, "nearest_atoms": ["O -0.14 0.81 0.81", "Si 0.34 1.91 1.91", "Ge -1.52 -0.01 0.00", "Ge 1.31 -2.01 0.38", "Ge 1.33 0.38 -2.00", "Ge -1.31 -1.91 -1.89", "Ge 1.62 3.38 0.55", "Ge 1.61 0.55 3.38", "Si -2.68 1.90 -0.93", "Si -2.68 -0.94 1.91"], "next_state_found": {"method": "HSE06", "higher_by_eV": {"HSE06": 0.38}, "net_spin_μB": 2, "structure": "One O lies between the sites, with 1 Si at 1.62 Å and 1 Ge at 1.81 Å. A 4-fold site of Si is empty, 2.36 Å from the O. Of the host's other atoms, these have drawn together: Ge–Ge from 3.92 to 2.80 Å. Of the host's other atoms, these have drawn apart: Ge–Si from 2.40 to 3.28 Å. Its largest moments, in μB, are 0.34 on Ge, 0.19 on Ge, 0.15 on Ge and 0.12 on Ge."}}, {"method": "HSE06, with r²SCAN's change to the finer mesh in its energy", "charge": -3, "stable_for_fermi_levels_eV": null, "net_spin_μB": 1, "structure": "One O lies between the sites, with 1 Si at 1.61 Å and 1 Ge at 1.81 Å. A 4-fold site of Si is empty, 2.38 Å from the O. Of the host's other atoms, these have drawn together: Ge–Ge from 3.92 to 2.75 Å. Of the host's other atoms, these have drawn apart: Ge–Si from 2.40 to 3.29 Å. Its largest moments, in μB, are 0.16 on Ge and 0.13 on Ge.", "energy_eV": {"HSE06": 74.869}, "of_which_Kumagai_Oba_correction_eV": 0.866}], "search": {"charges_tried": [-4, -3, -2, -1, 0, 1, 2, 3, 4], "r2SCAN_relaxations_in_the_small_cell": 584, "r2SCAN_relaxations_in_the_main_cell": 68, "HSE06_relaxations": 22}, "host_crystal": {"lattice": "relaxed in r²SCAN", "primitive_cell_Å": ["2.7725 -2.7725 0.0000", "-2.7725 0.0000 -2.7724", "2.7725 2.7725 0.0000"], "atoms_Å": ["Ge 2.7725 2.7725 0.0000", "Si 1.3863 -1.3863 -1.3862"], "static_permittivity_in_r2SCAN_xx_yy_zz": [13.0, 13.0, 13.0], "supercells": {"small": {"atoms": 64, "nearest_image_Å": 11.1}, "main": {"atoms": 216, "nearest_image_Å": 16.6, "matrix": [[3, 6, 3], [3, 0, 3], [3, 0, -3]], "k_point": [0.23, -0.23, -0.25]}, "large": {"atoms": 512, "nearest_image_Å": 22.2}}}, "notes_on_the_results": {"notes_with_values_in_HSE06_unless_they_name_another_method": ["v_Si–O_i(0) is metastable: in r²SCAN the same atoms are 0.87 eV lower as another defect, which isn't counted and wasn't itself searched. There: One Ge lies 0.40 Å from a 4-fold site of Si, with 3 Ge at 2.45 to 2.58 Å and 1 O at 3.05 Å. One O lies between the sites, with 2 Si at 1.68 Å. A 4-fold site of Ge is empty, 2.13 Å from the Ge and 1.17 Å from the O. Those two atoms are 3.05 Å apart.", "v_Si–O_i(-1) is metastable: in r²SCAN the same atoms are 0.81 eV lower as another defect, which isn't counted and wasn't itself searched. There: One Ge lies 0.37 Å from a 4-fold site of Si, with 3 Ge at 2.46 to 2.54 Å and 1 O at 3.02 Å. One O lies between the sites, with 2 Si at 1.67 Å. A 4-fold site of Ge is empty, 2.07 Å from the Ge and 1.22 Å from the O. Those two atoms are 3.02 Å apart. Its largest moments, in μB, are 0.34 on Si and 0.14 on Ge.", "v_Si–O_i(-2) is metastable: in r²SCAN the same atoms are 0.77 eV lower as another defect, which isn't counted and wasn't itself searched. There: One Ge lies 0.40 Å from a 4-fold site of Si, with 3 Ge at 2.48 to 2.53 Å and 1 O at 3.00 Å. One O lies between the sites, with 2 Si at 1.66 Å. A 4-fold site of Ge is empty, 2.01 Å from the Ge and 1.32 Å from the O. Those two atoms are 3.00 Å apart.", "v_Si(0) has another spin within 0.1 eV, so its spin is undecided.", "v_Si(-2) has another spin within 0.1 eV, so its spin is undecided."]}, "run_times": ["search of many r²SCAN relaxations, four at a time, in the small cell, 15 runs (63 to 65 atoms): 1,260 to 2,127 s each on 16 vCPUs (AMD EPYC).", "r²SCAN relaxation, in the main cell, 69 runs: 5 to 18 s each on one H100.", "HSE06 band edges, in the primitive cell (2 atoms): 12 s on 32 vCPUs (AMD EPYC).", "r²SCAN band edges, in the primitive cell, 2 runs (2 atoms): 7 to 19 s each on 32 vCPUs (AMD EPYC).", "HSE06 relaxation, in the main cell, 23 runs: 10 to 44 s each on one H100.", "r²SCAN single point, in the main cell on 2×2×2 k-points, 25 runs: 7 to 13 s each on one H100.", "r²SCAN single point, in the main cell, 10 runs: 4 to 6 s each on one H100.", "r²SCAN relaxation, in the large cell, 5 runs: 13 to 42 s each on one H100."]}